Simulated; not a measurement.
{"formula": "Sr2ZnAl", "space_group": "Amm2", "property": "electric field gradients and quadrupole couplings", "method": {"name": "r²SCAN", "program": "dft", "known_error": "In our tests on 74 crystals, 83 quadrupole couplings of various elements lay typically 10% from the measured ones, and within 25% four times in five, though small ones can be far off."}, "notes": ["The gradients are for atoms at rest. Vzz is the tensor's principal value of largest size. A coupling is the size of eQVzz/h, for the isotope's tabulated quadrupole moment Q (Stone, IAEA, INDC(NDS)-0833, 2021). A site's number counts its element's sites in the structure's order."], "caution": "Some of these results are doubtful; see the notes after them.", "structure": {"cell": {"a": 4.627, "b": 5.056, "c": 11.086}, "sites": [["Sr", "2a", 0, 0, 0], ["Sr", "2b", 0.5, 0, 0.2901], ["Zn", "2a", 0, 0, 0.692], ["Al", "2b", 0.5, 0, 0.5977]], "relaxed_in": "r²SCAN", "starting_structure": "a calculated one from the Alexandria database"}, "values": {"sites": {"Sr1": {"Vzz_1e21_V_per_m2": 3.41, "asymmetry": 0.5, "isotope": "87Sr", "quadrupole_coupling_size_MHz": 25.1, "highest_NQR_line_MHz": 4.1}, "Sr2": {"Vzz_1e21_V_per_m2": -1.85, "asymmetry": 0.77, "isotope": "87Sr", "quadrupole_coupling_size_MHz": 13.6, "highest_NQR_line_MHz": 2.16}, "Zn": {"Vzz_1e21_V_per_m2": -7.24, "asymmetry": 0.39, "isotope": "67Zn", "quadrupole_coupling_size_MHz": 21.4, "highest_NQR_line_MHz": 6.23}, "Al": {"Vzz_1e21_V_per_m2": 1.88, "asymmetry": 0.78, "Vzz_axis": "along c", "isotope": "27Al", "quadrupole_coupling_size_MHz": 6.68, "highest_NQR_line_MHz": 1.83}}}, "ground_state": {"method": "r²SCAN", "program": "dft", "energy_above_hull_meV_per_atom": 32, "magnetic_order": "none"}, "notes_on_the_results": {"notes": ["By Löwdin's projections, Al's p orbital along the axis of Vzz holds 0.90 electrons, and the two across it 1.00 each on average. These counts move charge from anions to cations, so they compare only between sites with like neighbours, and to about 0.03 electron. In our tests an imbalance of under 0.2 electron followed the gradient poorly.", "At Sr1, Sr2 and Zn, a coarser mesh of k-points may change the gradient by up to a quarter, or by 0.04 × 10²¹ V/m² where it is small.", "The remaining notes are on the crystal's structure and ground state.", "Another structure of this formula, one from Alexandria in space group R3m, lies 20 meV per atom below the crystal."]}, "run_times": {"this_property": ["r²SCAN single point with electric field gradients, 2 runs (4 atoms): 10 s (3,240 k-points) and 22 s (7,800 k-points) on 16 vCPUs (AMD EPYC).", "r²SCAN single point (4 atoms, 1,760 k-points): 64 s on 4 vCPUs (Intel Xeon).", "Together these used 13 vCPU-minutes."]}}